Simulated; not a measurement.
{"formula": "BaAu2GaAl", "space_group": "I-4m2", "property": "orbital make-up of the electronic states", "method": {"name": "r²SCAN, with Löwdin's projections of the states", "program": "our DFT code", "known_error": "In our tests on 61 crystals, our DFT code and VASP agreed within 0.05 eV on a centre and 1 point on a share nine times in ten, but another choice of orbitals often changes a share by 10 to 60% of itself, and typically moves a centre by 0.1 eV, or by 0.3 for an early metal's d and 0.7 for a metal's p."}, "notes": ["Our DFT code projects the states on free atoms' orbitals, made orthogonal by Löwdin's method, and our own script averages over energy, so counts and shares are approximate.", "A shell's centre is the mean energy of the middle 80% of its filled states, over all its element's atoms, and its marks are the means around their 10% and 90% points. Its count includes its share of the bonds, so a formally empty shell has one too.", "Energies are from the Fermi level, and states are counted down to −12 eV, or −17 for Ba 5p, Ga 4s, Ga 4p and Al 3p. A shell may have gaps between its marks, so its centre is a mean and needn't be a level. Weight in a distant band can pull a mark far out, and the centre too.", "Densities of states are of both spins, and are converged to about 5%, except beside narrow peaks and in dips. Those at the Fermi level are averaged over about 0.1 eV, so beside a steep edge they take in its tail.", "The rest of the states lies in shells that aren't named, such as most elements' outer s, or in no orbital, as between the atoms. Most metals' empty p shells aren't projected on, so their neighbours' counts and shares take in part of that weight.", "The empty d shell of Ba is projected on for the shares, and not for the counts.", "The d shell of Ba is wide enough to take in part of the neighbours' states, so its weight at the Fermi level can be too high.", "These states are calculated without spin–orbit coupling, which would split Au 5d and Ba 5p."], "structure": {"cell": {"a": 4.514, "c": 11.406}, "sites": [["Ba", "2a", 0, 0, 0], ["Au", "4e", 0, 0, 0.3645], ["Ga", "2c", 0, 0.5, 0.25], ["Al", "2d", 0, 0.5, 0.75]], "relaxed_in": "r²SCAN", "starting_structure": "a calculated one from the Alexandria database"}, "values": {"filled_shells": {"Ba 5p": {"electrons_per_atom": 6.0, "centre_eV": -13.49, "lower_mark_eV": -13.6, "upper_mark_eV": -12.8}, "Au 5d": {"electrons_per_atom": 9.6, "centre_eV": -5.05, "lower_mark_eV": -6.0, "upper_mark_eV": -3.9}, "Ga 4s": {"electrons_per_atom": 1.4, "centre_eV": -6.19, "lower_mark_eV": -8.9, "upper_mark_eV": -1.6}, "Ga 4p": {"electrons_per_atom": 2.5, "centre_eV": -3.17, "lower_mark_eV": -7.2, "upper_mark_eV": -0.3}, "Al 3p": {"electrons_per_atom": 2.3, "centre_eV": -3.18, "lower_mark_eV": -7.9, "upper_mark_eV": -0.3}}, "states_at_the_fermi_level_per_eV_per_atom": 0.54, "mean_states_per_eV_per_atom_in_ranges_from_the_fermi_level": {"−1.5 to 0 eV": 0.45, "−0.3 to 0 eV": 0.53, "0 to 0.3 eV": 0.48, "0 to 1.5 eV": 0.4}, "shares_at_the_fermi_level_percent": {"Ga 4p": 26, "Al 3p": 24, "Ba 5d": 24, "Au 5d": 8, "Ga 4s": 2, "the rest": 16}, "states_at_the_fermi_level_per_eV_per_atom_of_its_element": {"Ba 5d": 0.64, "Au 5d": 0.11, "Ga 4s": 0.049, "Ga 4p": 0.7, "Al 3p": 0.66}}, "ground_state": {"method": "r²SCAN", "program": "our DFT code", "energy_above_hull_meV_per_atom": 56, "magnetic_order": "none"}, "notes_on_the_results": {"notes": ["Within 1.5 eV of the Fermi level the density of states, per eV and atom and averaged over about 0.1 eV, is highest (0.57) at −0.05 eV. Within 1.5 eV of the Fermi level it is lowest (0.31) at −1.45 eV."]}, "run_times": {"this_property": ["Our DFT code, r²SCAN single point with density of states, 2 runs (5 atoms, 9×9×9 k-mesh, 16×16×16 k-mesh for the density of states): 90 to 91 s each on 4 vCPUs (Intel Xeon).", "Of these, the runs added for the analysis of the shells (methods run: r²SCAN) used 6.1 vCPU-minutes.", "Of these, the runs added for the analysis of the Fermi level (methods run: r²SCAN) used 6.0 vCPU-minutes.", "A calculation may also rest on runs that weren't added for it."]}}